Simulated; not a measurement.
{"formula": "Y2MgZn3Ga4", "space_group": "P-4m2", "property": "optical response and colour of a metal", "method": {"name": "r²SCAN", "program": "dft", "known_error": "In our tests on 21 metals, its reflectance near 633 nm missed the measured one by 4 percentage points in the median, but by 19 to 28 in copper, TiN and AuAl₂, and in an earlier test by 38 in VN."}, "notes": ["The spectrum is that of independent particles, without local fields or spin–orbit coupling. The free electrons' damping isn't calculated, but taken as 0.1 eV. The transitions between bands are smeared by 0.1 eV, and their lifetimes, which would smooth peaks and dips, are left out.", "A reflectance is a flat surface's at normal incidence, and the colour is that of its mirror reflection in daylight. They and ε are means over polarisations. The film is free-standing and has that mean ε, and the sunlight is AM1.5G. The sphere is far smaller than the wavelength, and a value for a range is a mean over photon energy. The dip is the lowest clear local minimum from 390 to 750 nm, and its place is only rough.", "The lowest plasmon is taken as the first energy at which ε₁ rises through zero with an ε₂ under 2, or under 5 if that zero is sharp. The strongest peak of energy loss can lie far higher. Over 8 eV ε₁ often grazes zero, so the plasmon can be many eV wide, and another zero could have counted. Its energy hasn't been tested against measurement."], "values": {"unscreened_plasma_energy_of_free_electrons_eV": 4.35, "least_unscreened_plasma_energy_over_polarisations_eV": 3.19, "polarisation_of_plasmon_and_onset": "across c", "lowest_plasmon_eV": 13.73, "interband_onset_eV": null, "reflectance_percent": {"450 nm": 55, "550 nm": 59, "633 nm": 61, "650 nm": 61}, "permittivity_at_633_nm": {"ε1": -3.4, "ε2": 27}, "dip_in_reflectance": {"wavelength_nm": 480, "reflectance_percent": 55}, "interband_ε2": {"0.5 eV": 53, "0.75 eV": 30, "1 eV": 30, "1.25 eV": 27, "1.5 eV": 33, "2 eV": 26, "3 eV": 18, "5 eV": 7.1}, "plasmonic_quality_−ε1/ε2_at_633_nm": 0.13, "colour_CIELAB": {"L*": 81, "a*": 1, "b*": 3, "C*": 3}, "sunlight_absorbed_by_an_opaque_piece_percent": 40, "daylight_through_a_10_nm_film_percent": 19, "width_of_hyperbolic_range_eV": 0.0, "absorption_of_a_small_sphere_in_water_um2_per_um3": {"400 to 700 nm": 13, "700 to 1350 nm": 4.3}, "mean_interband_ε2_from_800_to_2500_nm": 32}, "structure": {"cell": {"a": 4.114, "c": 11.012}, "sites": [["Y", "2g", 0, 0.5, 0.2596], ["Mg", "1a", 0, 0, 0], ["Zn", "1b", 0.5, 0.5, 0], ["Zn", "2g", 0, 0.5, 0.6359], ["Ga", "1c", 0.5, 0.5, 0.5], ["Ga", "1d", 0, 0, 0.5], ["Ga", "2g", 0, 0.5, 0.8525]], "relaxed_in": "r²SCAN", "starting_structure": "a calculated one from the Alexandria database"}, "ground_state": {"method": "r²SCAN", "program": "dft", "energy_above_hull_meV_per_atom": 48, "magnetic_order": "none"}, "notes_on_the_results": {"notes": ["The free electrons' plasma energy is 4.35 eV (4.8 across c and 3.2 along c). The plasmon is given for light polarised across c, where the crystal conducts best. That polarisation's ε₁ first rises through zero at 1.17 eV, but with an ε₂ of 29 that is too damped to count as a plasmon. The lowest zero that is sharp, or has little loss, is the plasmon at 13.73 eV.", "For light polarised across c, the ε₂ of the transitions between bands is already over 1 at 0.3 eV, the lowest energy that is looked at, so no onset is given. A clear window, in which it stays under 1 just above the plasmon, is looked for only where the plasmon lies under 5 eV.", "The absorption of a small sphere of it in water has no strong, clear peak between 0.5 and 5 eV, but rises to 63 μm² per μm³ by 5 eV. The sphere's plasmon needs ε₁ near −3.5 and a small ε₂.", "From 0.91 eV to 1.16 eV, ε₁ is negative for one polarisation and positive for another, and that is the widest of several such stretches. But to count as hyperbolic it has to be larger in size than ε₂ in both, and no such range is 0.05 eV wide. Within that stretch it comes nearest at 0.96 eV, where ε is −3.4 + 35i across c and 2.7 + 27i along c."]}, "run_times": {"this_property": ["r²SCAN single point with independent-particle optics (10 atoms, 324 k-points, 162-point k-mesh for the optics, 126 bands, k·p interpolation between the k-points): 94 s on 4 vCPUs (AMD EPYC)."]}}